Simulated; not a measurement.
{"formula": "Y7Pd2Se2", "space_group": "Imm2", "property": "magnetic ground state among collinear orders", "method": {"name": "r²SCAN", "program": "dft", "known_error": "On metals with no moment on V to Ni or in an f shell in our tests, it told rightly whether a magnet has a net moment or is an antiferromagnet in 4 of 7, gave moments to 7 of 18 that have no magnetic order, and made weak magnets' moments several times too large. Its competing phases and elements may have used any of our builds. Put on one zero, their energies agreed within 0.13 meV per atom in nine of ten, but about one magnetic run in fifty ended in another state."}, "notes": ["The moments are spins alone, and a site's is that within a sphere whose radius is about 0.4 of its atom's shortest bond.", "A label such as Y1 counts that element's sites, in the structure's order.", "The polarisation is averaged over about 0.1 eV."], "caution": "Some of these results are doubtful; see the notes after them.", "values": {"magnetic_order": "ferromagnetic", "kind_of_order_is_decided_in_this_method": false, "net_moment_μB_per_formula_unit": 1.66, "magnetisation_T": 0.068, "site_moments_μB": {"Y1": 0.11, "Y2": 0.11, "Y3": 0.09, "Y4": 0.03, "Pd": 0.04}, "spin_polarisation_at_fermi_level_percent": 29, "list_of_orders": [{"order": "parallel spins", "energy_meV_per_magnetic_atom": 0}, {"order": "no moments", "energy_meV_per_magnetic_atom": 6.4}]}, "structure": {"cell": {"a": 3.881, "b": 15.317, "c": 9.543}, "sites": [["Y", "2a", 0, 0, 0], ["Y", "4d", 0, 0.1195, 0.4048], ["Y", "4d", 0, 0.3151, 0.6105], ["Y", "4d", 0, 0.3651, 0.2513], ["Pd", "4d", 0, 0.2406, 0.9129], ["Se", "2a", 0, 0, 0.6523], ["Se", "2b", 0, 0.5, 0.7506]], "relaxed_in": "r²SCAN", "starting_structure": "a calculated one, made by putting other elements into a structure from the Materials Project or the Crystallography Open Database and relaxing it with the learned potential PET-OMat"}, "ground_state": {"method": "r²SCAN", "program": "dft", "energy_above_hull_meV_per_atom": 22}, "notes_on_the_results": {"notes": ["By their coarse meshes of k-points, the list's energies can be several meV off.", "The magnetic order is undecided, since the lowest states are too close to rank with confidence. One of them has no moments, and the values are for another. The pairs that Se bridges at over 140° are Y–Se–Y at 5.77 Å (141°) and 5.97 Å (142°). DFT often gives a metal weak moments that the real one lacks, so this one's may not be real.", "No state is clearly lower than this one, of those found from eight collinear starts. The list's distances and energies, per magnetic atom, are from rougher runs with fewer k-points, on the structure relaxed from parallel spins. With the two compared states relaxed and with the full k-points, the best other state lies 1.5 meV per magnetic atom higher. One rougher run, whose opposed spins are slight within the atomic spheres, ended 0.4 meV per magnetic atom above parallel spins, and isn't counted among the other states. The atoms that count as magnetic here are 5/7 of the Y."]}}